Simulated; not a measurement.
{"formula": "SrCa3Zn", "space_group": "Cm", "property": "magnetic ground state among collinear orders", "method": {"name": "r²SCAN", "program": "dft", "known_error": "On metals with no moment on V to Ni or in an f shell in our tests, it told rightly whether a magnet has a net moment or is an antiferromagnet in 4 of 7, gave moments to 7 of 18 that have no magnetic order, and made weak magnets' moments several times too large. Its competing phases and elements may have used any of our builds. Put on one zero, their energies agreed within 0.13 meV per atom in nine of ten, but about one magnetic run in fifty ended in another state."}, "notes": ["The moments are spins alone, and a site's is that within a sphere whose radius is about 0.4 of its atom's shortest bond.", "A label such as Zn1 counts that element's sites, in the structure's order.", "r²SCAN can give a metal moments that are too large, or that the real one lacks, and can choose the wrong order."], "caution": "Some of these results are doubtful; see the notes after them.", "structure": {"cell": {"a": 13.712, "b": 4.17, "c": 14.511, "beta": 112.32}, "sites": [["Sr", "2a", 0, 0, 0], ["Sr", "2a", 0.1235, 0, 0.2915], ["Ca", "2a", 0.1271, 0, 0.6213], ["Ca", "2a", 0.2412, 0, 0.8996], ["Ca", "2a", 0.4395, 0, 0.3843], ["Ca", "2a", 0.4689, 0, 0.758], ["Ca", "2a", 0.7786, 0, 0.1423], ["Ca", "2a", 0.8074, 0, 0.5341], ["Zn", "2a", 0.4434, 0, 0.149], ["Zn", "2a", 0.7961, 0, 0.7573]], "relaxed_in": "r²SCAN", "starting_structure": "a calculated one from the Alexandria database"}, "values": {"magnetic_order": "ferromagnetic", "kind_of_order_is_decided_in_this_method": false, "net_moment_μB_per_formula_unit": 0.12, "magnetisation_T": 0.007, "site_moments_μB": {"Zn1": 0.1, "Zn2": 0.12}, "spin_polarisation_at_fermi_level_percent": -23, "list_of_orders": [{"order": "parallel spins", "energy_meV_per_magnetic_atom": 0}, {"order": "no moments", "energy_meV_per_magnetic_atom": 49}]}, "ground_state": {"method": "r²SCAN", "program": "dft", "energy_above_hull_meV_per_atom": 19}, "notes_on_the_results": {"notes": ["A rougher run with slight opposed spins ended close enough in energy to parallel spins that those may not be the lowest, so the kind of order isn't decided.", "By their coarse meshes of k-points, the list's energies can be several meV off.", "The polarisation is averaged over about 0.1 eV, and is negative since it favours the minority spin.", "This is the lowest state found from seven collinear starts. The list's distances and energies, per Zn, are from rougher runs with fewer k-points, on the structure relaxed from parallel spins. With the two compared states relaxed and with the full k-points, the best other state lies 44 meV per Zn higher. One rougher run, whose opposed spins are slight within the atomic spheres, ended 9.7 meV per Zn above parallel spins, and isn't counted among the other states. So parallel spins may lead by less or not at all."]}}